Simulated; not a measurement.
{"formula": "Ba3AuZn3", "space_group": "C2/m", "property": "Mössbauer parameters", "of": {"nucleus": "197Au"}, "method": {"name": "r²SCAN", "program": "dft", "known_error": "Those of linear gold(I) were 11 to 38% too small, and those of square-planar gold(III) up to 1.9 mm/s off, most of all where the measured one is near zero."}, "notes": ["Spin–orbit coupling is left out, which can move the gradients at and beside Au. In our tests it moved some heavy elements' by next to nothing, and Bi's in Bi₂Se₃ by over half.", "The line was fitted to shifts from −1.47 to +2.45 mm/s, so one outside that range may be further off."], "structure": {"cell": {"a": 11.939, "b": 4.687, "c": 16.608, "beta": 108.68}, "sites": [["Ba", "4i", 0.0237, 0, 0.3933], ["Ba", "4i", 0.1083, 0, 0.9213], ["Ba", "4i", 0.2475, 0, 0.2384], ["Au", "4i", 0.2687, 0, 0.6108], ["Zn", "4i", 0.3227, 0, 0.4603], ["Zn", "4i", 0.4112, 0, 0.9213], ["Zn", "4i", 0.451, 0, 0.7641]], "relaxed_in": "r²SCAN", "starting_structure": "a calculated one from the Alexandria database"}, "values": {"sites": {"Au": {"isomer_shift_mm_per_s": null, "quadrupole_splitting_mm_per_s": 2.05, "Vzz_1e21_V_per_m2": 18.0, "asymmetry": 0.66, "Vzz_axis": "at 84° to its shortest bond (to Zn)"}}}, "ground_state": {"method": "r²SCAN", "program": "dft", "energy_above_hull_meV_per_atom": 50, "magnetic_order": "none"}, "notes_on_the_results": {"notes": ["The parameters are for atoms at rest. Velocities are for the γ ray of 77.3 keV. The splitting has the sign of eQVzz, for the ground level's tabulated quadrupole moment Q of +547 mb (Stone, IAEA, INDC(NDS)-0833, 2021).", "At Au the isomer shift comes out as +5.45 mm/s.", "By Löwdin's projections in the DFT code, Au's d orbitals hold 9.73 electrons, and dxy + dx²−y² − (dxz + dyz)/2 − dz² is 0.00, with z along the axis of Vzz. These counts move charge from anions to cations, so they compare only between sites with like neighbours, and to about 0.03 electron. A positive imbalance makes Vzz more positive, but uneven p orbitals, which aren't counted, often outweigh it.", "The isomer shift is against a source in Pt, from the density at the nucleus by a straight line that is fitted to the measured shifts of 12 sites. It misses those by nearly a fifth of their range, so the shift isn't given as a value."]}, "run_times": {"this_property": ["r²SCAN single point with electric field gradients (14 atoms, 480 k-points): 42 s on 16 vCPUs (Intel Xeon).", "r²SCAN single point with electric field gradients on a coarser k-mesh as a check (14 atoms, 225 k-points): 58 s on 4 vCPUs (Intel Xeon).", "r²SCAN single point (14 atoms, 225 k-points): 34 s on 16 vCPUs (AMD EPYC).", "Together these used 24 vCPU-minutes."]}}